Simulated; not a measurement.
{"formula": "Na2PdC2", "space_group": "P-3m1", "property": "lattice thermal conductivity", "of": {"temperature_K": 600}, "method": {"name": "the phonons' Boltzmann equation with three-phonon, four-phonon and isotope scattering, and wave-like tunnelling between branches, on forces from r²SCAN", "program": "The DFT code, phono3py 4.13 and FourPhonon 1.3, with our own scripts for the force constants", "known_error": "In our tests near 300 K, some in PBEsol, crystals that were too anharmonic for this method or had imaginary modes came out at 0.3 to 4 times the measured value."}, "notes": ["The crystal is taken as perfectly ordered, and any mixing of its elements on one kind of site, as in a solid solution, would usually lower the conductivity, and greatly if their masses differ widely.", "Wavevectors q are in the reciprocal axes of the conventional cell.", "The remaining notes are on the crystal's structure and ground state.", "In an intermetallic compound, boride, carbide or silicide of a transition metal, the gap in r²SCAN can be too wide as well as too narrow."], "caution": "Some of these results are doubtful; see the notes after them.", "values": {"conductivity_W_per_m_K": null}, "structure": {"cell": {"a": 4.44, "c": 5.245}, "sites": [["Na", "2d", "1/3", "2/3", 0.2812], ["Pd", "1a", 0, 0, 0], ["C", "2c", 0, 0, 0.3799]], "relaxed_in": "r²SCAN", "starting_structure": "a calculated one from the Materials Project"}, "ground_state": {"method": "r²SCAN", "program": "dft", "energy_above_hull_meV_per_atom": 23, "magnetic_order": "none"}, "notes_on_the_results": {"notes": ["The conductivity isn't settled, since the calculation gives its phonons a mean width of 13.0% of their frequencies, which is too wide for the method, whose limit is 8%. That width may be the method's error, since the crystal has stiff bonds, with phonons up to 1886 cm⁻¹, and where such bonds swing, as in a molecular ion, this method can overstate four-phonon scattering. Without four-phonon scattering, whose calculated rates are unsure once they are so high, the mean width would be 5.7%. The fitted force constants give no imaginary phonon.", "The solution itself came to 2.71 W/(m K), as a mean over directions. That and the figures below may be far off, and count as no values. In our tests, crystals that were too anharmonic mostly came out at 0.4 to 0.9 times their measured conductivities, but CuI at 4 times. The force constants were fitted to the forces in 114 randomly displaced supercells, with Born charges found by perturbation theory with r²SCAN.", "By direction, the solution came to 0.92 W/(m K) in the plane of a and b, and 6.27 along c.", "The heat capacity is 2.12 MJ/(m³ K). In displacements as large as classical thermal motion's, the cubic forces are 27% of the harmonic ones. The strongest bonds set that figure, which says little of a loosely held atom. Over all the modes, most of which carry little heat, the phonons' widths are on average 13.0% of their frequencies, and would be 5.7% without four-phonon scattering. Four-phonon collisions make 31% of the scattering of those that carry the heat.", "Half of the heat is carried by phonons below 72 cm⁻¹, and nine tenths below 271, in a spectrum that reaches 1886 and whose widest gap runs from 579 to 1852. Half is carried by free paths of over 8.5 nm, in modes that hold 1.7% of the heat capacity. Half is carried by phonons that are faster than 4.8 km/s, and half by those that live longer than 1.4 ps. These medians follow whichever modes still carry the heat, so more scattering can raise them. Those figures are of the mean over directions. In the worst one, half of the heat is carried by modes that hold 0.39% of the heat capacity, and the carriers' velocities have a median component that way of 1.6 km/s, and their lifetimes a median of 4.0 ps. In the best, those are 1.2%, 6.0 km/s and 1.2 ps.", "By frequency, in steps of 50 cm⁻¹ from zero, the shares of the heat are 23, 39, 14, 9, 5, 3, 2, 1 and 1%, with 4% above 450. By branch, counted from the lowest at each wavevector, the first 6 carry 7, 25, 31, 11, 3 and 4%, and the other 9 together 19%.", "These are the 8 modes with the largest shares of the heat on this mesh of 2,925 wavevectors, each with its number of equivalent wavevectors, its frequency, speed and lifetime, and their joint share: branch 3 at q = (1/15, 0, 1/13), ×6, 50 cm⁻¹, 8.8 km/s, 6.4 ps, 3.2%; branch 3 at q = (1/15, 1/15, 1/13), ×12, 53 cm⁻¹, 7.8 km/s, 4.8 ps, 3.0%; branch 3 at q = (0, 1/15, 1/13), ×6, 50 cm⁻¹, 8.6 km/s, 6.3 ps, 3.0%; branch 3 at q = (1/15, 0, 0), ×6, 22 cm⁻¹, 3.9 km/s, 21 ps, 2.5%; branch 2 at q = (1/15, 0, 0), ×6, 12 cm⁻¹, 2.2 km/s, 61 ps, 2.2%; branch 3 at q = (0, 0, 1/13), ×2, 49 cm⁻¹, 9.1 km/s, 8.3 ps, 1.6%; branch 3 at q = (2/15, 0, 1/13), ×6, 53 cm⁻¹, 8.1 km/s, 4.5 ps, 1.5%; branch 2 at q = (1/5, 1/15, 1/13), ×12, 62 cm⁻¹, 7.4 km/s, 2.3 ps, 1.2%. The modes nearest Γ also stand for the longer waves that the mesh misses, so their shares, and those of the lowest frequencies, depend on the mesh. The four-phonon rates are sampled at random, so the lifetime and share of a mode that is scattered mostly that way can be far off.", "It would be the same with one isotope of each element, and 1% lower by relaxation times, which treat every collision as resisting the flow. Tunnelling between modes gives 15% of it, or 0.41 W/(m K), which is left out of the shares of the heat above. Our own correction for the longest sound waves, which phono3py's mesh samples poorly, gives 5% of the conductivity. In grains of 100 nm, whose walls scatter every phonon, it is 2.40 W/(m K), or 89% as much. That includes 0.41 W/(m K) of tunnelling, which was calculated again with the walls' scattering added to the modes' widths. Of the heat in those grains, tunnelling aside, half is carried below 73 cm⁻¹ and nine tenths below 290, and the lowest three branches carry 58%. With tunnelling, the conductivity within such a grain is 0.77 W/(m K) along a, 0.77 along b and 5.66 along c. Tunnelling isn't calculated again for the mean value with one isotope of each element, but is held at 0.41 W/(m K). No value is given without four-phonon scattering, since it came out over three times as high or unphysical, as can happen where a mode has almost no three-phonon decay on the mesh.", "By the fitted force constants, the lowest optical mode at Γ is 92 cm⁻¹, moving the atoms mostly along c, with 74% of its kinetic energy on Na and 21% on Pd; and the lowest mode of the waves that double the cell, at L, is 41 cm⁻¹, moving the atoms mostly perpendicular to c, with 76% of its kinetic energy on Pd and 20% on Na. A mode can be low because its atoms are heavy, so these shares needn't show which atom is held most loosely.", "At 600 K its phonons are strongly damped. Heat then also shifts their frequencies, which is left out, and can change the value by a third or more. The widths and the four-phonon share may be too high, and the conductivity too low, since the crystal has stiff bonds, with phonons up to 1886 cm⁻¹, and where such bonds swing, as in a molecular ion, this method can overstate four-phonon scattering.", "A separate calculation of its harmonic spectrum, by frozen waves, found no imaginary mode at its own wavevectors."]}, "run_times": {"this_property": ["Drawing of randomly displaced supercells: 1 s on 4 vCPUs (Intel Xeon).", "r²SCAN single point, 110 runs: from 8 s (20 atoms, 16 k-points) to 25 s (30 atoms, 16 k-points) on 4 vCPUs, summing to 30 min.", "r²SCAN single point, 8 runs (30 atoms): from 7 s (18 k-points) to 15 s (36 k-points) on 16 vCPUs, summing to 77 s.", "r²SCAN DFPT permittivity and Born charges with their ground state (5 atoms, 288 k-points, 972-point k-mesh for the density and further k-points of its own for the field's response): 2.1 min on 4 vCPUs (Intel Xeon).", "phono3py and FourPhonon, phonon Boltzmann transport with three-phonon scattering and randomly sampled four-phonon processes, after a fit of force constants to given forces (5 atoms, 2,925 three-phonon q-points): 3.2 min on 16 vCPUs (Intel Xeon).", "Together these used 3.3 vCPU-hours."]}}